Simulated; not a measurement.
{"formula": "PbLu2Br2", "space_group": "R-3m", "property": "band gap", "method": {"name": "HSE06, without phonons or spin–orbit coupling, but for the values that name the coupling", "program": "dft", "known_error": "In our tests on ten halides of Tl or Pb, HSE06 without spin–orbit coupling missed the measured gap by 0.3 eV on average, either way."}, "notes": ["The change that spin–orbit coupling makes to the gap is from HSE06 made self-consistent with it.", "In our tests on five halides of Tl or Pb, HSE06's gap with the coupling was 0.4 to 1.0 eV narrower than the measured one.", "Coordinates of k are in the reciprocal axes of the conventional cell."], "caution": "Some of these results are doubtful; see the notes after them.", "values": {"band_gap_eV": 0.29, "gap_type": "indirect", "valence_top_at": "Γ", "conduction_bottom_at": "zone-boundary point k = (0, 0.5, 1)", "least_direct_gap_eV": 1.07, "least_direct_gap_at": "zone-boundary point k = (0, 0.5, 1)", "band_gap_with_spin_orbit_eV": 0.0}, "structure": {"cell": {"a": 4.203, "c": 29.17}, "sites": [["Lu", "6c", 0, 0, 0.3913], ["Pb", "3a", 0, 0, 0], ["Br", "6c", 0, 0, 0.2189]], "relaxed_in": "r²SCAN+rVV10", "starting_structure": "a guess, made by putting other elements into a structure that a learned potential had relaxed, and scaling its cell"}, "ground_state": {"method": "r²SCAN+rVV10", "program": "dft", "energy_above_hull_meV_per_atom": 79, "band_gap_eV": 0.11, "band_gap_with_spin_orbit_eV": 0.0, "magnetic_order": "none"}, "notes_on_the_results": {"notes": ["With the coupling, any gap is under 0.05 eV.", "The remaining notes are on the crystal's structure and ground state.", "Spin–orbit coupling takes the ground state's density of states at the Fermi level from 0.00 to 0.09 per eV per atom."]}, "run_times": {"this_property": ["HSE06 single point with band energies (5 atoms, 100 k-points, bands at 2 k-points): 21 s on 16 vCPUs (Intel Xeon).", "HSE06+SOC single point (5 atoms, 100 k-points): 48 s on 16 vCPUs (AMD EPYC).", "Together these used 18 vCPU-minutes."]}}